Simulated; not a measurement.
{"formula": "YMgFe4", "space_group": "F-43m", "property": "relaxed structure and formation energy", "method": {"name": "r²SCAN", "program": "dft", "known_error": "On magnetic metals in our tests, it missed measured formation enthalpies by 0.08 eV per atom and volumes by 2% on average. Its competing phases and elements may have used any of our builds. Put on one zero, their energies agreed within 0.13 meV per atom in nine of ten, but about one magnetic run in fifty ended in another state."}, "notes": ["A learned potential took the relaxation's first steps, and DFT finished it. No distortion of lower symmetry was looked for, except any that an order of spins or orbitals brings, so the crystal may be unstable against one.", "The hull is built from a list of measured and predicted phases of these elements, in the same method. Most of those were relaxed by a learned potential and then loosely by DFT, which in a few left the potential's cell as it was.", "In our tests the cohesive energies of 22 transition metals missed by 0.4 eV per atom on average, and a compound carries its elements' errors in proportion.", "The states at the Fermi level are averaged over about 0.1 eV.", "The formation energy is relative to hcp Y (ferromagnetic in r²SCAN, unlike the real metal; the moments lower that metal by about 40 meV per Y atom), hcp Mg and ferromagnetic bcc Fe.", "Our list of phases has no other structure of this formula, so none was compared.", "r²SCAN puts the magnetic metals Cr, Fe and Co too low in energy beside many of their compounds, so one that has been made can seem unstable, most of all where that element is among its competing phases. In our tests, the formation energies of CoSb, Co₂P, Zr₂Co, HfCo₂, FeGe, FeSi and Cr₃Si lay about 0.1 to 0.2 eV per atom above measured ones, but those of Pt's alloys with Cr or Fe (CrPt₃, FePt, FePt₃ and Fe₃Pt) lay about as far below.", "r²SCAN can give a metal moments that are too large, or that the real one lacks, and can choose the wrong order."], "values": {"formation_energy_eV_per_atom": 0.071, "energy_above_hull_meV_per_atom": 108, "cohesive_energy_eV_per_atom": 4.01, "band_gap_eV": 0.0, "states_at_fermi_level_per_eV_per_atom": 0.57, "unenhanced_sommerfeld_coefficient_mJ_per_K2_per_mol_of_atoms": 1.34, "density_g_per_cm3": 5.95, "volume_Å3_per_atom": 15.67, "magnetic_order": "ferromagnetic", "kind_of_order_is_decided_in_this_method": true, "net_moment_μB_per_formula_unit": 9.14, "dimensions_of_bonding": 3, "is_polar": false, "nearest_neighbours_Å": {"Fe–Fe": 2.54, "Mg–Fe": 2.99, "Y–Fe": 2.99}, "neighbours": {"Y": "12 Fe at 2.99 Å and 4 Mg at 3.13 Å", "Mg": "12 Fe at 2.99 Å and 4 Y at 3.13 Å", "Fe": "6 Fe (3 at 2.54 and 3 at 2.56 Å), 3 Y at 2.99 Å and 3 Mg at 2.99 Å [icosahedron]"}, "lowest_mixture_of_other_formulas": [{"formula": "Fe", "share_of_atoms": 0.667}, {"formula": "YMg", "space_group": "Pm-3m", "share_of_atoms": 0.333, "formation_energy_eV_per_atom": -0.112, "structure_is_from": "the Materials Project"}], "energy_above_that_mixture_meV_per_atom": 108}, "structure": {"cell": {"a": 7.217}, "sites": [["Y", "4a", 0, 0, 0], ["Mg", "4c", 0.25, 0.25, 0.25], ["Fe", "16e", 0.6254, 0.6254, 0.6254]], "relaxed_in": "r²SCAN", "before_relaxation": {"source": "a calculated one, made by putting other elements into a structure from the Materials Project or the Crystallography Open Database and relaxing it with the learned potential PET-OMat", "space_group": "F-43m", "cell": {"a": 7.08}, "sites": [["Y", "4a", 0, 0, 0], ["Mg", "4c", 0.25, 0.25, 0.25], ["Fe", "16e", 0.6247, 0.6247, 0.6247]]}}, "notes_on_the_results": {"notes": ["The relaxed crystal is itself among the listed phases, one built by analogy with a form of YMgNi₄."]}, "run_times": {"relaxation_and_ground_state": ["r²SCAN single point, 2 runs (6 atoms, spin-polarised): 12 s (5×5×5 k-mesh) and 16 s (8×8×8 k-mesh, light settings) on 4 vCPUs (AMD EPYC).", "r²SCAN relaxation (6 atoms, 432 k-points, spin-polarised, 6 steps): 17 s on 4 vCPUs (AMD EPYC).", "r²SCAN relaxation, 4 runs (spin-polarised): from 14 s (12 atoms, 192 k-points, 6 steps) to 20 s (12 atoms, 192 k-points, 5 steps) on 16 vCPUs (AMD EPYC), summing to 67 s.", "r²SCAN single point, 8 runs: from 6 s (6 atoms, 8×8×8 k-mesh, light settings) to 26 s (12 atoms, 256 k-points, spin-polarised, light settings) on 4 vCPUs (AMD EPYC), summing to 2.1 min.", "r²SCAN single point, 2 runs (12 atoms, spin-polarised): 11 s (256 k-points, light settings) and 12 s (512 k-points) on 16 vCPUs (AMD EPYC).", "r²SCAN single point with band energies (6 atoms, 1,024 k-points, bands at 96 k-points, spin-polarised): 32 s on 4 vCPUs (AMD EPYC).", "Together these used 38 vCPU-minutes."]}}